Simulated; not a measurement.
{"formula": "CaRu2", "space_group": "Cmcm", "property": "plasma frequency and Fermi velocity", "method": {"name": "r²SCAN", "program": "The DFT code and BoltzTraP2 26.3.1", "known_error": "In our tests on 28 metals, its plasma frequencies missed the measured ones by 13% in the median and were mostly too high, most of all in the magnets Fe and FeSn, at 1.7 and 2.6 times the measured."}, "notes": ["BoltzTraP2 interpolated the bands from 1144 irreducible k-points. The sums over the Fermi surface are at 300 K, without spin–orbit coupling. The plasma frequency is Drude's, unscreened. All electrons are taken to have one mean free path λ, which isn't calculated. Correlations that make electrons heavier are left out."], "caution": "The crystal's structure or ground state is in some doubt; see the notes after the results.", "structure": {"cell": {"a": 5.334, "b": 9.04, "c": 8.765}, "sites": [["Ca", "8f", 0, 0.3375, 0.066], ["Ru", "4a", 0, 0, 0], ["Ru", "4c", 0, 0.8111, 0.25], ["Ru", "8g", 0.2388, 0.0871, 0.25]], "relaxed_in": "r²SCAN", "starting_structure": "a calculated one from the Alexandria database"}, "values": {"plasma_frequency_eV": 3.62, "rms_fermi_velocity_1e5_m_per_s": 2.97, "resistivity_times_mean_free_path_1e-16_ohm_m2": 12.3, "lowest_plasma_frequency_eV": 3.25, "highest_plasma_frequency_eV": 4.02, "resistivity_times_mean_free_path_along_best_axis_1e-16_ohm_m2": 10.0, "resistivity_times_mean_free_path_along_worst_axis_1e-16_ohm_m2": 16.1}, "ground_state": {"method": "r²SCAN", "program": "dft", "energy_above_hull_meV_per_atom": 68, "magnetic_order": "none", "kind_of_order_is_decided_in_this_method": false}, "notes_on_the_results": {"notes": ["The plasma frequency is 4.02 eV along a, 3.55 along c and 3.25 along b, with a root mean square of 3.62. On their own k-mesh, these sums have 1.00 states per eV and atom at the Fermi level.", "The resistivity times λ is 10.0 × 10⁻¹⁶ Ω m² along a, 12.1 along c and 16.1 along b, with a harmonic mean of 12.3.", "The remaining notes are on the crystal's structure and ground state.", "The crystal's relaxation began in space group P6_3/mmc with 12 atoms in the primitive cell, and didn't keep that symmetry.", "The magnetic order is undecided, since the lowest states are too close to rank with confidence."]}, "run_times": {"this_property": ["r²SCAN single point with band energies, 8 runs (12 atoms, 240 k-points): from 14 s (bands at 78 k-points) to 60 s (bands at 455 k-points) on 16 vCPUs (Intel Xeon), summing to 5.0 min.", "BoltzTraP2, band interpolation and Boltzmann transport, 4 runs (12 atoms, 16 bands): from 3 s (78 irreducible k-points) to 11 s (1,144 irreducible k-points) on 4 vCPUs (AMD EPYC), summing to 25 s.", "Together these used 81 vCPU-minutes."]}}